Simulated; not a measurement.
{"formula": "In2TeO6", "space_group": "P321", "property": "vacancy", "of": {"defect": "O vacancy", "site": ["O", "6g", 0.0864, 0.2059, 0.2194], "charge": 0}, "method": {"name": "r²SCAN supercell, relaxed in a fixed cell", "program": "dft", "known_error": "In 25 pure metals the vacancy's energy was 0.3 eV from the measured one on average and up to 1.1 eV off, and O's in twelve oxides 0.8 eV and up to 1.9; no alloy or metallic compound was checked, and of magnetic compounds only two oxides, whose O vacancies were 0.3 and 0.9 eV too high."}, "notes": ["It is in a supercell of 81 atoms that repeats every 10.2 Å.", "In the compound the chemical potential of O is at most its element's, and wherever it is lower, the vacancy costs less by as much.", "Only the neutral defect was calculated, though in a crystal with a gap a charged one may cost less.", "An element's sites are numbered in the order in which the structure lists them.", "The values leave out spin–orbit coupling.", "The remaining notes are on the crystal's structure and ground state.", "The gap of an oxide of Zn, Cd, In or tetravalent Sn in r²SCAN is often half the real one."], "structure": {"cell": {"a": 8.923, "c": 4.845}, "sites": [["In", "3e", 0.3698, 0, 0], ["In", "3f", 0.7065, 0, 0.5], ["Te", "1a", 0, 0, 0], ["Te", "2d", "1/3", "2/3", 0.4913], ["O", "6g", 0.0864, 0.2059, 0.2194], ["O", "6g", 0.1285, 0.5887, 0.2677], ["O", "6g", 0.2206, 0.46, 0.7148]], "relaxed_in": "r²SCAN", "starting_structure": "a calculated one from the Materials Project"}, "values": {"formation_energy_with_its_atom_put_in_its_element_eV": 3.19, "the_same_with_no_atom_moved_eV": 3.86, "element_as": "O₂ molecules", "change_of_net_moment_muB": 0.0}, "ground_state": {"method": "r²SCAN", "program": "dft", "energy_above_hull_meV_per_atom": 0, "magnetic_order": "none"}, "notes_on_the_results": {"notes": ["Of the sites that DFT relaxed, the cheapest is O1.", "Relaxing moves the nearest atoms: 1 Te by 0.22 Å inwards; 2 In by 0.06 to 0.18 Å outwards.", "The crystal's gap in r²SCAN is 2.05 eV, and the vacancy leaves 2.0 electrons in it, about 0.9 eV above the valence band.", "A learned potential (PET-OMat) gave DFT its first guesses, and found no other low minimum by pushing the atoms around this vacancy. Also relaxed: O2, 0.03 eV higher (its largest move is In's 0.23 Å and its highest filled level lies about 1.1 eV above the valence band); O3, 0.03 eV higher (its largest move is In's 0.23 Å and its highest filled level lies about 1.1 eV above the valence band).", "The remaining notes are on the crystal's structure and ground state.", "An estimate puts this formula's other structure higher. It rests on a stored DFT result in the DFT code's r²SCAN+rVV10, shifted by a fit to the scale of the DFT code's r²SCAN. Only the shift depends on a structure that a learned potential relaxed."]}, "run_times": {"this_property": ["The learned potential PET-OMat, relaxations of a supercell with a vacancy (80 atoms, 3 defect positions): 82 s on 16 vCPUs (AMD EPYC).", "r²SCAN relaxation in a fixed cell, 4 runs (2×2×2 k-mesh, 6 steps): from 29 s to 41 s (both of those: 80 atoms) on 16 vCPUs (AMD EPYC), summing to 2.2 min.", "r²SCAN single point, 9 runs (80 atoms): from 32 s (2×2×2 k-mesh, spin-polarised) to 62 s (3×3×3 k-mesh) on 16 vCPUs (AMD EPYC), summing to 6.8 min.", "r²SCAN single point, 4 runs: from 10 s (27 atoms, 24 k-points) to 1.8 min (80 atoms, 2×2×2 k-mesh) on 4 vCPUs, summing to 3.7 min.", "r²SCAN single point (80 atoms, 2×2×2 k-mesh): 47 s on 16 vCPUs (Intel Xeon).", "Together these used 3.2 vCPU-hours.", "Its runs, timed or not, include those on the perfect crystal, but not any shared ones behind its element's energy."]}}